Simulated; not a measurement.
{"formula": "Sr2CeRhO6", "space_group": "P2_1/c", "property": "magnetic ground state among collinear orders", "method": {"name": "r²SCAN", "program": "dft", "known_error": "On insulators without a U in our tests, it told rightly whether a magnet has a net moment or is an antiferromagnet in 124 of 135, missed measured ordered moments by 0.4 μB on average, and gave an order to 9 of 22 that really have none. Its competing phases and elements may have used any of our builds. Put on one zero, their energies agreed within 0.13 meV per atom in nine of ten, but about one magnetic run in fifty ended in another state."}, "notes": ["The moments are spins alone, and a site's is that within a sphere whose radius is about 0.4 of its atom's shortest bond. That holds only a third to three quarters of a 4d or 5d ion's spin.", "A label such as O1 counts that element's sites, in the structure's order.", "r²SCAN leaves the 4f electron of trivalent Ce at the Fermi level, which can make an insulator a metal. A partly filled 4f shell has several states in r²SCAN, and a calculation can end in one that is up to 0.1 eV per atom above the lowest."], "caution": "Some of these results are doubtful; see the notes after them.", "values": {"magnetic_order": "ferromagnetic", "kind_of_order_is_decided_in_this_method": true, "net_moment_μB_per_formula_unit": 1.0, "magnetisation_T": 0.083, "site_moments_μB": {"Rh": 0.55, "O1": 0.08, "O3": 0.06}, "list_of_orders": [{"order": "parallel spins", "energy_meV_per_magnetic_atom": 0}, {"order": "spins opposed in none of the Rh–Rh pairs at 5.80 Å and 3/4 at 5.84 Å", "energy_meV_per_magnetic_atom": 5.2}, {"order": "spins opposed in half of the Rh–Rh pairs at 5.80 Å and 1/4 at 5.84 Å", "energy_meV_per_magnetic_atom": 6.4}, {"order": "spins opposed in all of the Rh–Rh pairs at 5.80 Å and 1/4 at 5.84 Å", "energy_meV_per_magnetic_atom": 6.9}]}, "structure": {"cell": {"a": 5.834, "b": 5.85, "c": 10.016, "beta": 125.11}, "sites": [["Sr", "4e", 0.2625, 0.0343, 0.7518], ["Ce", "2a", 0, 0, 0], ["Rh", "2d", 0.5, 0, 0.5], ["O", "4e", 0.1896, 0.0168, 0.2661], ["O", "4e", 0.2693, 0.7095, 0.0413], ["O", "4e", 0.3409, 0.2314, 0.0415]], "relaxed_in": "r²SCAN", "starting_structure": "a calculated one from the Alexandria database"}, "ground_state": {"method": "r²SCAN", "program": "dft", "energy_above_hull_meV_per_atom": 25}, "notes_on_the_results": {"notes": ["By their coarse meshes of k-points, the list's energies can be several meV off.", "This is the lowest state found from ten collinear starts. The list's distances and energies, per Rh, are from rougher runs with fewer k-points, on the structure relaxed from parallel spins. With the full k-points, and relaxed only where that promised a gain, the best other state lies 5.3 meV per Rh higher. The list leaves out further states, from +7.5 up.", "Without a U, the gap in r²SCAN of a compound with moments on an open d shell can be several times too narrow.", "The ground state leaves out spin–orbit coupling, which is strong on Rh, and can change or remove the moments, and with them the order and any gap."]}}